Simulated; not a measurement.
{"formula": "Ca2NiN2", "space_group": "C2/m", "property": "magnetic moments under pressure", "method": {"name": "r²SCAN, from cells of slightly less and more volume with the shape and atoms relaxed, at 0 K", "program": "dft", "known_error": "In our tests of r²SCAN on three strongly magnetic metals, the net moment's fall with pressure was within 12% of the measured one in two of them, but three times too small in YFe₂, and in 29 crystals whose d ln m/d ln V was 1 or more, another meta-GGA found no magnetic order in half, and typically differed by a factor of two in the rest."}, "caution": "The crystal's structure or ground state is in some doubt; see the notes after the results.", "structure": {"cell": {"a": 10.711, "b": 4.919, "c": 6.774, "beta": 122.44}, "sites": [["Ca", "4i", 0.0448, 0, 0.2706], ["Ca", "4i", 0.3204, 0, 0.907], ["Ni", "4i", 0.3754, 0, 0.3728], ["N", "4i", 0.1872, 0, 0.1089], ["N", "4i", 0.4729, 0, 0.6933]], "relaxed_in": "r²SCAN", "starting_structure": "a calculated one from the Materials Project"}, "values": {"log_moment_slope_with_log_volume": 1.18, "hydrostatic_bulk_modulus_GPa": 78.0}, "ground_state": {"method": "r²SCAN", "program": "dft", "energy_above_hull_meV_per_atom": 121, "magnetic_order": "antiferromagnetic"}, "notes_on_the_results": {"notes": ["With 2% less and more volume (steps of 0.02 in ln V), and the shape and atoms relaxed, in the same magnetic order, the pressure changes by +1.68 and −1.44 GPa, which is a bulk modulus of 78.0 GPa. Each 1% of volume changes a by 0.45%, b by 0.17% and c by 0.56%, and the angles too.", "The integral of the spin density's size, which is 0.13 μB per atom, changes by −2.69% when squeezed and by +2.02% when stretched, so d ln m/d ln V is 1.18.", "The remaining notes are on the crystal's structure and ground state.", "The crystal lies 121 meV per atom above another structure of this formula, a measured one (COD 7129000) in space group I4/mmm.", "Only some starts reach its moments, and DFT often gives such a metal moments that the real one lacks, so this one's may not be real.", "The ground state's bands, in r²SCAN, touch or overlap only slightly, and that functional can close a real gap."]}, "run_times": {"this_property": ["r²SCAN relaxation in a fixed cell, 9 runs (10 atoms, 600 k-points, spin-polarised): from 39 s (2 steps) to 3.6 min (5 steps) on 16 vCPUs, summing to 17 min."]}}